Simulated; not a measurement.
{"material": "amorphous Y₀.₆Hf₀.₄O₁.₇ on monolayer MoS₂", "family": "amorphous insulators on monolayer channels", "design": {"channel": "MoS2", "host": "Y", "guest": "Hf", "share": 0.4, "nitrogen": 0}, "what": "one cell of amorphous Y₀.₆Hf₀.₄O₁.₇", "formula": "Hf15Y22O63", "method": "Quenched from the melt with the learned potential PET-MAD, which also gave the vibrations, and relaxed with its cell in r²SCAN (our DFT code). The gap with vibrations is from one snapshot, so its difference from the gap at rest is noisy. A gap is at Γ. It passes over one filled level for every 20 anions, and up to as many empty ones that are spread over fewer than ten atoms. The optical permittivity is from r²SCAN in VASP.", "check_against_measurements": {"summary": "This method failed its check, against 20 barriers for holes by photoemission on MoS₂ and WS₂ of one or more layers. A change of insulator was 1.31 eV off (root mean square), where 0.5 was allowed and predicting no change gives 1.28. The values were 1.0 eV off, and the worst, one each of TiO₂ and ZnO, 2.5 eV. Three changes of channel on silica were 0.95 eV off, against 0.57. Six conduction edges by internal photoemission were from 0.4 eV too low to 1.4 eV too high. These figures are from before hydrogen was tethered to the anions in the melt. The channel's gap, which the barrier for electrons subtracts, is unchecked, as are the density, the permittivity and the bonds.", "properties": {}}, "caveats": ["By our own rule, a cell is partly crystallised if its cations' strongest Bragg peak is over half a perfect crystal's. Glassy ones have 0.15 to 0.4 of it, and some lie between.", "The hybrid's gaps of these glasses can miss those of real films by about 2 eV either way. Silica's is 9.9 eV against a measured 8.9 (Afanas'ev and Stesmans, 2000)."], "quench_ps": 13.8, "partly_crystallised": false, "density_g_cm3": 6.708, "optical_permittivity_zz": 3.956, "gap_ev": {"r2scan": 4.651, "hse06": 5.651, "dielectric_dependent_pbe0": 6.419, "dielectric_dependent_pbe0_with_vibrations": 6.262}, "cations": {"Hf": {"anions_around": 6.2, "median_bond_angstrom": 2.094}, "Y": {"anions_around": 6.727, "median_bond_angstrom": 2.308}}, "largest_force_left_ev_angstrom": 0.028, "structure_from_learned_potential": {"lattice_angstrom": [[11.187, 0.0, 0.0], [0.0, 11.187, 0.0], [0.0, 0.0, 11.187]], "sites_fractional": [["Hf", 0.6951, 0.7237, 0.0222], ["O", 0.1957, 0.0259, 0.7659], ["O", 0.8775, 0.7447, 0.1889], ["Y", 0.4483, 0.717, 0.4629], ["Hf", 0.5228, 0.331, 0.7096], ["Y", 0.4698, 0.5964, 0.1468], ["Y", 0.234, 0.4727, 0.9282], ["Y", 0.9951, 0.2691, 0.04], ["O", 0.8872, 0.4566, 0.8479], ["O", 0.8962, 0.2131, 0.6455], ["O", 0.7983, 0.5159, 0.112], ["Y", 0.4704, 0.938, 0.1729], ["O", 0.3214, 0.3225, 0.016], ["O", 0.0529, 0.4378, 0.1219], ["O", 0.7462, 0.3947, 0.3641], ["Y", 0.7188, 0.425, 0.9326], ["Y", 0.7477, 0.8819, 0.2724], ["O", 0.8848, 0.4497, 0.562], ["Hf", 0.4765, 0.4168, 0.3742], ["Y", 0.0058, 0.3535, 0.7182], ["O", 0.535, 0.0243, 0.6256], ["O", 0.3478, 0.6496, 0.6184], ["O", 0.3757, 0.569, 0.3324], ["O", 0.6407, 0.2742, 0.8334], ["Y", 0.8932, 0.8477, 0.5628], ["Hf", 0.9616, 0.5966, 0.0943], ["O", 0.3061, 0.339, 0.3072], ["O", 0.1506, 0.4743, 0.4547], ["Y", 0.7547, 0.5822, 0.2983], ["Hf", 0.1802, 0.0295, 0.1195], ["Hf", 0.0095, 0.5717, 0.5092], ["O", 0.6158, 0.4943, 0.7313], ["Y", 0.1908, 0.4991, 0.2599], ["O", 0.656, 0.2505, 0.5876], ["Hf", 0.0463, 0.9791, 0.8616], ["Hf", 0.7294, 0.0661, 0.0209], ["O", 0.9165, 0.9226, 0.3741], ["Hf", 0.3572, 0.0328, 0.6588], ["O", 0.7571, 0.9452, 0.6559], ["O", 0.6236, 0.7673, 0.8651], ["Hf", 0.8215, 0.2901, 0.4927], ["O", 0.84, 0.0524, 0.1743], ["O", 0.388, 0.7839, 0.0855], ["O", 0.9782, 0.26, 0.4013], ["O", 0.9689, 0.5828, 0.3292], ["Y", 0.1807, 0.2437, 0.4466], ["Y", 0.4839, 0.6336, 0.7959], ["O", 0.2842, 0.8888, 0.5562], ["O", 0.3337, 0.0716, 0.0331], ["O", 0.5286, 0.2431, 0.3334], ["O", 0.5825, 0.5778, 0.9803], ["O", 0.0304, 0.8343, 0.7508], ["Y", 0.4064, 0.2316, 0.1599], ["O", 0.6286, 0.7054, 0.1985], ["O", 0.1043, 0.0632, 0.4292], ["Y", 0.9589, 0.6429, 0.8064], ["Hf", 0.2281, 0.7307, 0.033], ["O", 0.1342, 0.907, 0.2528], ["O", 0.343, 0.1035, 0.489], ["O", 0.2883, 0.562, 0.0912], ["O", 0.8808, 0.6689, 0.6321], ["O", 0.4375, 0.3783, 0.5464], ["O", 0.7798, 0.7349, 0.4285], ["O", 0.2937, 0.6753, 0.8705], ["O", 0.5853, 0.1313, 0.1146], ["O", 0.7733, 0.1455, 0.3848], ["Y", 0.7474, 0.1299, 0.7371], ["O", 0.5859, 0.5625, 0.4302], ["Hf", 0.9542, 0.0969, 0.3225], ["Hf", 0.257, 0.963, 0.3935], ["O", 0.8573, 0.6926, 0.962], ["Hf", 0.0158, 0.7752, 0.3048], ["O", 0.5804, 0.7366, 0.6296], ["Y", 0.2737, 0.4677, 0.6163], ["O", 0.8843, 0.0583, 0.8876], ["O", 0.0623, 0.7474, 0.4791], ["O", 0.109, 0.3263, 0.8822], ["Y", 0.2672, 0.1906, 0.884], ["O", 0.1727, 0.2974, 0.6293], ["O", 0.13, 0.8865, 0.9976], ["Y", 0.7058, 0.5929, 0.5851], ["O", 0.0973, 0.5505, 0.6845], ["O", 0.6441, 0.0178, 0.8666], ["O", 0.0721, 0.1574, 0.1948], ["O", 0.6736, 0.8992, 0.0804], ["O", 0.5441, 0.4173, 0.1944], ["O", 0.1037, 0.1137, 0.9748], ["O", 0.1141, 0.6824, 0.1798], ["Hf", 0.5969, 0.8923, 0.7381], ["O", 0.3825, 0.4432, 0.7858], ["O", 0.4033, 0.1904, 0.7419], ["Y", 0.695, 0.2716, 0.2219], ["O", 0.3746, 0.8403, 0.3324], ["O", 0.585, 0.9569, 0.3325], ["O", 0.3168, 0.0645, 0.25], ["Y", 0.5738, 0.1046, 0.4547], ["O", 0.4091, 0.8799, 0.7566], ["O", 0.0845, 0.6189, 0.9572], ["Y", 0.2322, 0.781, 0.7067], ["O", 0.7926, 0.2575, 0.0415]]}, "structure_after_r2scan": {"lattice_angstrom": [[10.926, 0.094, 0.067], [0.094, 11.243, -0.083], [0.067, -0.083, 11.371]], "sites_fractional": [["Hf", 0.681, 0.7302, 0.0157], ["O", 0.1925, 0.0254, 0.7626], ["O", 0.8742, 0.7336, 0.1881], ["Y", 0.4395, 0.726, 0.4701], ["Hf", 0.5271, 0.334, 0.7096], ["Y", 0.4647, 0.6079, 0.1594], ["Y", 0.2385, 0.464, 0.935], ["Y", 0.9993, 0.2701, 0.034], ["O", 0.8958, 0.4466, 0.856], ["O", 0.9004, 0.2131, 0.6412], ["O", 0.8099, 0.4858, 0.1264], ["Y", 0.4667, 0.9373, 0.1709], ["O", 0.3325, 0.3142, 0.0163], ["O", 0.0679, 0.434, 0.113], ["O", 0.7295, 0.4015, 0.3831], ["Y", 0.7219, 0.4273, 0.9392], ["Y", 0.7457, 0.8833, 0.2623], ["O", 0.8836, 0.4487, 0.5639], ["Hf", 0.4801, 0.4259, 0.3754], ["Y", 0.0122, 0.3495, 0.7182], ["O", 0.5332, 0.0147, 0.6112], ["O", 0.3468, 0.6512, 0.625], ["O", 0.3677, 0.5729, 0.3369], ["O", 0.6453, 0.281, 0.8333], ["Y", 0.8929, 0.8452, 0.5607], ["Hf", 0.9606, 0.5869, 0.0945], ["O", 0.3067, 0.3429, 0.3068], ["O", 0.1527, 0.4717, 0.458], ["Y", 0.7482, 0.5809, 0.295], ["Hf", 0.1765, 0.0237, 0.1213], ["Hf", 0.0077, 0.5704, 0.51], ["O", 0.6202, 0.4966, 0.728], ["Y", 0.1867, 0.5015, 0.2639], ["O", 0.6561, 0.2434, 0.5906], ["Hf", 0.0479, 0.9793, 0.8641], ["Hf", 0.7276, 0.0716, 0.0208], ["O", 0.9093, 0.9207, 0.3729], ["Hf", 0.3552, 0.039, 0.65], ["O", 0.7615, 0.9477, 0.66], ["O", 0.6158, 0.7719, 0.8618], ["Hf", 0.8214, 0.2903, 0.4947], ["O", 0.8416, 0.0422, 0.1699], ["O", 0.3845, 0.7856, 0.0839], ["O", 0.976, 0.2618, 0.3945], ["O", 0.9778, 0.5744, 0.328], ["Y", 0.1801, 0.2466, 0.4415], ["Y", 0.484, 0.6331, 0.7942], ["O", 0.2869, 0.8876, 0.5514], ["O", 0.3391, 0.0613, 0.0412], ["O", 0.529, 0.2514, 0.3288], ["O", 0.5777, 0.5821, 0.9847], ["O", 0.0322, 0.8285, 0.7616], ["Y", 0.4025, 0.2271, 0.1678], ["O", 0.6282, 0.7149, 0.195], ["O", 0.0982, 0.0638, 0.4304], ["Y", 0.9573, 0.6391, 0.8076], ["Hf", 0.2245, 0.7266, 0.0302], ["O", 0.1259, 0.9064, 0.254], ["O", 0.3418, 0.1039, 0.4829], ["O", 0.2907, 0.5617, 0.0914], ["O", 0.8775, 0.671, 0.6367], ["O", 0.4479, 0.3868, 0.5463], ["O", 0.7972, 0.7232, 0.4264], ["O", 0.2922, 0.6777, 0.8693], ["O", 0.5872, 0.1438, 0.1167], ["O", 0.7722, 0.152, 0.3785], ["Y", 0.7522, 0.1317, 0.7385], ["O", 0.5803, 0.5815, 0.4267], ["Hf", 0.9517, 0.094, 0.3193], ["Hf", 0.253, 0.9619, 0.3919], ["O", 0.8407, 0.6658, 0.9651], ["Hf", 0.0099, 0.768, 0.3066], ["O", 0.5815, 0.7399, 0.6311], ["Y", 0.2743, 0.469, 0.6185], ["O", 0.8857, 0.0646, 0.887], ["O", 0.0637, 0.7438, 0.4771], ["O", 0.1218, 0.3159, 0.8771], ["Y", 0.2819, 0.1782, 0.8914], ["O", 0.1787, 0.2963, 0.6212], ["O", 0.1262, 0.8843, 0.9994], ["Y", 0.7051, 0.5907, 0.579], ["O", 0.0906, 0.543, 0.6834], ["O", 0.6424, 0.0231, 0.8655], ["O", 0.0687, 0.1566, 0.1921], ["O", 0.6663, 0.9056, 0.0761], ["O", 0.56, 0.4391, 0.2063], ["O", 0.1097, 0.1096, 0.9768], ["O", 0.1113, 0.6812, 0.1778], ["Hf", 0.5956, 0.8971, 0.7365], ["O", 0.3834, 0.4439, 0.786], ["O", 0.4079, 0.1904, 0.7371], ["Y", 0.7003, 0.2857, 0.2222], ["O", 0.3733, 0.8383, 0.3274], ["O", 0.5831, 0.9646, 0.3273], ["O", 0.3106, 0.0641, 0.2531], ["Y", 0.571, 0.1113, 0.4492], ["O", 0.4053, 0.8928, 0.7569], ["O", 0.0823, 0.6149, 0.9575], ["Y", 0.2358, 0.7912, 0.7122], ["O", 0.7942, 0.2538, 0.0411]]}, "run_times": ["r²SCAN and HSE06 on the channel in our DFT code, 2 runs (3 to 12 atoms): 8 to 30 s each on 16 vCPUs (AMD EPYC, Intel Xeon).", "melt, quench and vibrations of the glass with PET-MAD, 6 runs (100 atoms): 817 to 2,435 s each on 4 vCPUs (AMD EPYC, Intel Xeon).", "r²SCAN relaxation of the glass in our DFT code, 6 runs (100 atoms): 162 to 617 s each on 16 vCPUs (AMD EPYC, Intel Xeon).", "levels of the glass in our DFT code, once with HSE06 and twice with dielectric-dependent PBE0, 6 runs (100 atoms): 438 to 1,400 s each on 16 vCPUs (AMD EPYC, Intel Xeon).", "melt and quench of the film with PET-MAD, 16 runs (120 atoms): 1,309 to 3,450 s each on 4 vCPUs (AMD EPYC).", "relaxation of the sheet on the film with PET-MAD and D3, 16 runs (156 atoms): 370 to 601 s each on 4 vCPUs (AMD EPYC).", "r²SCAN+rVV10 relaxation of the stack in our DFT code, 16 runs (156 atoms): 68 to 135 s each on 16 vCPUs (AMD EPYC, Intel Xeon)."]}